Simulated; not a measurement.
{"formula": "Au4InBiSb2", "space_group": "I4/mmm", "property": "band gap", "method": {"name": "HSE06, without phonons or spin–orbit coupling, but for the values that name the coupling", "program": "dft", "known_error": "In our tests HSE06 closed several narrow gaps, of up to 0.3 eV, and an optical one of 0.75 eV. A zero can also be false where the real crystal has a lower symmetry."}, "structure": {"cell": {"a": 5.745, "c": 11.462}, "sites": [["Au", "4c", 0, 0.5, 0], ["Au", "4e", 0, 0, 0.2424], ["In", "2a", 0, 0, 0], ["Bi", "2b", 0, 0, 0.5], ["Sb", "4d", 0, 0.5, 0.25]], "relaxed_in": "r²SCAN", "starting_structure": "a calculated one from the Alexandria database"}, "values": {"band_gap_eV": 0.0, "band_gap_with_spin_orbit_eV": 0.0}, "ground_state": {"method": "r²SCAN", "program": "dft", "energy_above_hull_meV_per_atom": 39, "band_gap_eV": 0.0, "band_gap_with_spin_orbit_eV": 0.0, "magnetic_order": "none"}, "notes_on_the_results": {"notes": ["When HSE06 is made self-consistent with spin–orbit coupling, there is still no gap."]}, "run_times": {"this_property": ["HSE06 single point with band energies (8 atoms, 75 k-points, bands at 6 k-points): 21 s on 16 vCPUs (AMD EPYC).", "r²SCAN+SOC single point with band energies (8 atoms, 147 k-points, with a search for the band edges over many further k-points): 30 s on 16 vCPUs (AMD EPYC).", "HSE06+SOC single point with band energies (8 atoms, 75 k-points, bands at 5 k-points): 96 s on 32 vCPUs (AMD EPYC).", "Together these used 65 vCPU-minutes."]}}